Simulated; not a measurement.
{"formula": "Fe5Ti3O12", "space_group": "P1", "property": "spontaneous polarisation and its reversal", "method": {"name": "r²SCAN+U (U = 2.5 eV on Fe and 1.4 eV on Ti), with a search for a non-polar structure from which the Berry phase could be followed, at 0 K", "program": "The DFT code, with our own scripts for that search", "known_error": "The error of these figures isn't known, since our tests against measurement counted no such run."}, "notes": ["Of six far references that were found, DFT was given only the two that a learned potential, PET-OMat, chose after relaxing each itself. No value here is the potential's.", "References were sought only in the crystal's primitive cell. An antipolar order that needs a larger cell wasn't tried, and could lie far lower, even below the crystal.", "The search can miss a real ferroelectric, as in our tests it did NaNO₂, which reverses by turning its groups.", "The remaining notes are on the crystal's structure and ground state.", "In our tests on oxides, the gap in r²SCAN with a U missed measured ones by 0.5 eV on average, and was about as often too wide as too narrow.", "r²SCAN+U can choose the wrong magnetic order, or give one to a crystal that really has none."], "caution": "Some of these results are doubtful; see the notes after them.", "structure": {"cell": {"a": 5.121, "b": 5.524, "c": 7.417, "alpha": 95.29, "beta": 90.18, "gamma": 89.54}, "sites": [["Fe", "1a", 0, 0, 0], ["Fe", "1a", 0.0013, 0.4244, 0.7967], ["Fe", "1a", 0.4942, 0.9341, 0.793], ["Fe", "1a", 0.5083, 0.9346, 0.2874], ["Fe", "1a", 1.0075, 0.428, 0.2918], ["Ti", "1a", 0.0013, 1, 0.4963], ["Ti", "1a", 0.4987, 0.5107, 0.0043], ["Ti", "1a", 0.5003, 0.5025, 0.5018], ["O", "1a", 0.1258, 0.0639, 0.2487], ["O", "1a", 0.1806, 0.3655, 0.5583], ["O", "1a", 0.1874, 0.7097, 0.906], ["O", "1a", 0.3008, 0.239, 0.914], ["O", "1a", 0.3324, 0.8609, 0.5444], ["O", "1a", 0.3805, 0.552, 0.2417], ["O", "1a", 0.6492, 0.5511, 0.7371], ["O", "1a", 0.6566, 0.8599, 0.0412], ["O", "1a", 0.6926, 0.2327, 0.4205], ["O", "1a", 0.8181, 0.7237, 0.4173], ["O", "1a", 0.8234, 0.365, 0.0385], ["O", "1a", 0.8761, 0.0647, 0.7359]], "relaxed_in": "r²SCAN+U (U = 2.5 eV on Fe and 1.4 eV on Ti)", "starting_structure": "a calculated one from the Materials Project"}, "values": {"spontaneous_polarisation_μC_per_cm2": null, "switching_barrier_upper_bound_meV_per_atom": null, "polar_well_depth_upper_bound_meV_per_atom": null, "ideal_switching_field_upper_bound_MV_per_cm": null}, "ground_state": {"method": "r²SCAN+U", "program": "dft", "energy_above_hull_meV_per_atom": 28, "magnetic_order": "ferrimagnetic"}, "notes_on_the_results": {"notes": ["Those differ slightly, which adds to the error of any difference between the runs, and can by itself fail a check.", "This run failed a check, so its figures are only in these notes, as calculated, and aren't given as values. The non-polar structure that was found is so distant that, without a firm path to it, it says little of the polar well.", "No polarisation or barrier is given. The reference is a non-polar structure halfway to the reversed crystal, but a point on the way to it couldn't be calculated. Each atom is taken straight to a nearby place of its kind in the reversed copy, so routes on which a group turns far, and most on which layers slide, aren't tried.", "Relaxed with its symmetry held, the reference has space group P-1, and came out 316 meV per atom above the crystal.", "With its own axes and origin, it has a = 5.168 Å, b = 5.768 Å, c = 7.255 Å, alpha = 84.26°, beta = 84.14° and gamma = 87.18°, with Fe at 1a (0, 0, 0), Fe at 1b (0, 0, 0.5), Fe at 1c (0, 0.5, 0), Fe at 1e (0.5, 0.5, 0), Fe at 1h (0.5, 0.5, 0.5), Ti at 1g (0, 0.5, 0.5), Ti at 2i (0.4892, 0.1005, 0.295), O at 2i (0.1913, 0.9818, 0.2451), O at 2i (0.2056, 0.7029, 0.5934), O at 2i (0.2305, 0.2689, 0.917), O at 2i (0.2968, 0.4488, 0.2781), O at 2i (0.2968, 0.7806, 0.9161) and O at 2i (0.3392, 0.1578, 0.5615).", "Another reference, in space group P2/m, lies 346 meV per atom above the crystal. It gives no polarisation, since it came out with no gap, or one under 0.15 eV, which in a magnet may be a failing of the calculation.", "The reference lies so high that it says little of how firmly the crystal is polar, and no depth is given for the polar well.", "The search found only far references, which take a large shear, or a shift of over 1.2 Å for some atom or 0.56 Å as a root mean square. A real crystal may well not switch by so long a route.", "With a U this crystal's electrons have several states, which weren't searched again in the reference. That could therefore lie lower, so its energy, the well's depth and the field aren't given as values. Where a reference slides back into the crystal, it is relaxed again from a symmetric filling of the orbitals, which can leave it tens of meV per atom too high."]}, "run_times": {"this_property": ["The learned potential PET-OMat, screening of polarisation-switching paths (20 atoms, 6 paths): 55 s on 4 vCPUs (AMD EPYC).", "r²SCAN+U relaxation, 5 runs (20 atoms, spin-polarised): from 76 s (168 k-points, 2 steps) to 3.0 min (90 k-points, 10 steps) on 16 vCPUs (Intel Xeon), summing to 9.3 min.", "r²SCAN+U single point (20 atoms, 196 k-points, spin-polarised): 3.0 min on 16 vCPUs (Intel Xeon).", "r²SCAN+U single point with band energies, 3 runs (20 atoms, 196 k-points, spin-polarised): from 4.7 min (bands at 53 k-points) to 6.2 min (bands at 15 k-points) on 16 vCPUs (Intel Xeon), summing to 17 min.", "r²SCAN+U single point with Berry-phase polarisation, 10 runs (20 atoms, 100 k-points, spin-polarised): 1.7 to 5.3 min each on 16 vCPUs, summing to 36 min.", "r²SCAN+U single point with Berry-phase polarisation, with its SCF unconverged, 4 runs (20 atoms, 100 k-points, spin-polarised): 3.8 to 10 min each on 16 vCPUs (Intel Xeon), summing to 30 min.", "r²SCAN+U single point with band energies, 3 runs (20 atoms, 168 k-points, spin-polarised): from 52 s (bands at 30 k-points) to 77 s (bands at 305 k-points) on 16 vCPUs (Intel Xeon), summing to 3.4 min.", "Together these used 27 vCPU-hours."]}}